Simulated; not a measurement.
{"formula": "CsAuI2Cl", "space_group": "I4/mmm", "property": "Mössbauer parameters", "of": {"nucleus": "197Au"}, "method": {"name": "r²SCAN+rVV10", "program": "dft", "known_error": "Those of linear gold(I) were 11 to 38% too small, and those of square-planar gold(III) up to 1.9 mm/s off, most of all where the measured one is near zero."}, "notes": ["Spin–orbit coupling is left out, which can move the gradients at and beside Au and I. In our tests it moved some heavy elements' by next to nothing, and Bi's in Bi₂Se₃ by over half."], "caution": "The crystal's structure or ground state is in some doubt; see the notes after the results.", "structure": {"cell": {"a": 8.15, "c": 11.101}, "sites": [["Cs", "4d", 0, 0.5, 0.25], ["Au", "2a", 0, 0, 0], ["Au", "2b", 0, 0, 0.5], ["I", "8h", 0.2323, 0.2323, 0], ["Cl", "4e", 0, 0, 0.291]], "relaxed_in": "r²SCAN+rVV10", "starting_structure": "a calculated one, made by putting other elements into a structure from the Materials Project or the Crystallography Open Database and relaxing it with the learned potential PET-OMat"}, "values": {"sites": {"Au1": {"isomer_shift_mm_per_s": null, "quadrupole_splitting_mm_per_s": 1.01, "Vzz_1e21_V_per_m2": 9.5, "asymmetry": 0, "Vzz_axis": "along c"}, "Au2": {"isomer_shift_mm_per_s": null, "quadrupole_splitting_mm_per_s": -3.49, "Vzz_1e21_V_per_m2": -32.9, "asymmetry": 0, "Vzz_axis": "along c (towards a neighbouring Cl)"}}}, "ground_state": {"method": "r²SCAN+rVV10", "program": "dft", "energy_above_hull_meV_per_atom": 5, "magnetic_order": "none"}, "notes_on_the_results": {"notes": ["The parameters are for atoms at rest. Velocities are for the γ ray of 77.3 keV. The splitting has the sign of eQVzz, for the ground level's tabulated quadrupole moment Q of +547 mb (Stone, IAEA, INDC(NDS)-0833, 2021). A site's number counts its element's sites in the structure's order.", "At Au1 the isomer shift comes out as +0.53 mm/s.", "At Au2 the isomer shift comes out as +0.17 mm/s.", "By Löwdin's projections in the DFT code, Au1's d orbitals hold 9.56 electrons, and dxy + dx²−y² − (dxz + dyz)/2 − dz² is −0.33, with z along the axis of Vzz; Au2's d orbitals hold 9.58 electrons, and dxy + dx²−y² − (dxz + dyz)/2 − dz² is +0.25, with z along the axis of Vzz. These counts move charge from anions to cations, so they compare only between sites with like neighbours, and to about 0.03 electron. A positive imbalance makes Vzz more positive, but uneven p orbitals, which aren't counted, often outweigh it.", "The isomer shift is against a source in Pt, from the density at the nucleus by a straight line that is fitted to the measured shifts of 12 sites. It misses those by nearly a fifth of their range, so the shift isn't given as a value.", "The remaining notes are on the crystal's structure and ground state.", "In our tests on compounds of Rh, Ir, Pd, Pt or Au with oxygen or a halogen, so narrow a gap in r²SCAN+rVV10 was typically 45 to 65% narrower than HSE06's, which may itself be too wide."]}, "run_times": {"this_property": ["r²SCAN+rVV10 single point with electric field gradients (10 atoms, 5×5×5 k-mesh): 29 s on 4 vCPUs (Intel Xeon).", "r²SCAN+rVV10 single point (10 atoms, 5×5×5 k-mesh): 25 s on 4 vCPUs (Intel Xeon).", "Together these used 3.6 vCPU-minutes."]}}